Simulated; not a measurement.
{"reaction": "Al(iPr)3 + HF → Al(iPr)2F + C3H8", "what": "Exchange of iPr in triisopropylaluminium with HF, in the gas", "ligands": {"iPr": "isopropyl"}, "about": "Each species is calculated as one uncharged molecule in vacuum, in its lowest form found, whatever its form in a real solid, liquid or vapour. Molecules are chosen to fill series, and some have never been made.", "series": ["Exchange of X in AlX3 with HF, in the gas", "Exchange of iPr in Al(iPr)3 with a co-reactant, in the gas"], "method": {"program": "The DFT code, in Gaussian basis sets, with all electrons and scalar relativity (X2C).", "structures": "Shapes, conformers and spins were searched with the learned potential OrbMol-v2. The lowest few of each spin were then relaxed in PBE0-D3(BJ), which also gave the harmonic vibrations. That used x2c-TZVPPall on C and H, and the energies' basis on other atoms.", "energies": "Single points on those structures, each with a search for lower electronic states, in x2c-TZVPPall (quadruple zeta from K on) with added diffuse functions, and with no counterpoise correction. Open shells are unrestricted, and so is a singlet where that lowers it. Each species has the spin that is lowest in ωB97M-V, which is the main method. ωB97M(2) is a double hybrid.", "CCSD(T)": "On restricted Hartree–Fock orbitals, in x2c-TZVPPall, plus MP2's change on going to x2c-QZVPPall with added diffuse functions. Hf to Hg instead have cc-pwCVTZ-PP and cc-pwCVQZ-PP, with core potentials. The valence is correlated, with any shells just under it, and the rest is frozen. It isn't extrapolated to a complete basis.", "thermal_terms": "An ideal gas at 1 bar, of rigid rotors with PBE0-D3(BJ)'s unscaled harmonic vibrations. The entropy of modes under about 100 cm⁻¹ is damped by Grimme's formula. Only one conformer counts, so entropies and free energies of floppy molecules are rough. All the methods share these terms, and the spin–orbit shift.", "charges_and_bond_orders": "Intrinsic charges and spin populations come from the DFT code's own form of intrinsic atomic orbitals, and bond orders are Wiberg–Mayer indices in similar orbitals.", "spin_orbit_coupling": "Only degenerate radicals' first-order lowering is counted, from their PBE0 orbitals, or for a free atom from the DFT code's built-in PBE atom."}, "check_against_measurements": "On 30 measured exchange enthalpies (nearly all the mean, per ligand, of replacing all of a centre's halides, methyls or hydrides with HF or water), ωB97M-V is off by a mean of 5 kJ/mol (11%), and passes the marks that were set beforehand. Its changes between like molecules are 19% off, and 58 of the 58 clear ones have the right sign. The other methods' mean errors are PBE0-D3(BJ) 15% on 32, r²SCAN-D4 10% on 32, ωB97M(2) 9.7%, CCSD(T) 7.6%. Cases that the two ωB97M functionals were probably fitted to don't count for those.", "check_of_the_search": "Of 139 random reactions that were searched again, with 2.5 times the effort and other random starts, 0 of 263 species and 2 of 32 saddles came out over 4 kJ/mol lower. The largest fall in a barrier was 41 kJ/mol (13%). The reaction enthalpies moved by a mean of 0.1 kJ/mol (0.04%). That leaves out 1 whose repeat hadn't ended.", "products_less_reactants": {"enthalpy_at_298_K_kJ_per_mol": {"ωB97M-V": -210.1, "PBE0-D3(BJ)": -202.7, "r²SCAN-D4": -216.9, "ωB97M(2)": -211.6, "CCSD(T)": -212.1}, "agreement": "The 5 values agree on its sign. They span 14 kJ/mol, or 7% of ωB97M-V's.", "its_parts_kJ_per_mol": {"ωB97M-V electronic energy": -216.2, "spin–orbit shift": 0.0, "PBE0-D3(BJ) zero-point energy": 10.7, "heating to 298 K": -4.7}, "PBE0-D3(BJ)_entropy_at_298_K_J_per_mol_K": 25, "ωB97M-V_Gibbs_energy_at_1_bar_kJ_per_mol": {"298 K": -217, "500 K": -224, "700 K": -229}, "D3(BJ)_dispersion's_part_of_PBE0's_value_kJ_per_mol": 13.4}, "barrier": {"path": "One step, in the reactant's spin, in which one molecule of the co-reactant binds to the centre, and passes a hydrogen to the leaving ligand's donor atom. No other mechanism was searched, and one may be faster. Any complex of the two reactants isn't calculated here. Where a Lewis acid meets a base such as NH3 or H2O, the barrier from their complex can be higher by 100 kJ/mol or more.", "search": "It's the lowest found in 32 tries with the learned potential OrbMol-v2, refined in PBE0-D3(BJ). Only the potential's own saddle, which lies close by, was followed downhill to both sides.", "check_against_measurements": "This kind of step is unchecked, as the check had no such case. A check on 9 measured activation energies (of β-hydride elimination from alkyls of B, Al and Ga, and of the decay of SiH4, Si2H6 and GeH4) missed its marks, as only 5 gave a saddle in PBE0. With ωB97M-V added for such saddles, 9 of the same cases give one, and ωB97M-V is off by a mean of 10 kJ/mol (6.3%), and most on Si2H6, whose saddle lies under its products. Its changes between like molecules are 83% off, and too few are clear for a verdict.", "notes": ["The saddle lies below the separate reactants, which first bind to each other."], "from_the_separate_reactants_to_the_saddle_without_tunnelling": {"enthalpy_at_298_K_kJ_per_mol": {"ωB97M-V": -29.8, "PBE0-D3(BJ)": -30.6, "r²SCAN-D4": -41.5, "ωB97M(2)": -23.9, "CCSD(T)": -22.4}, "agreement": "The 5 values agree on its sign. They span 19 kJ/mol, or 64% of ωB97M-V's.", "its_parts_kJ_per_mol": {"ωB97M-V electronic energy": -28.9, "spin–orbit shift": 0.0, "PBE0-D3(BJ) zero-point energy": 5.0, "heating to 298 K": -6.0}, "PBE0-D3(BJ)_entropy_at_298_K_J_per_mol_K": -159, "ωB97M-V_Gibbs_energy_at_1_bar_kJ_per_mol": {"298 K": 18, "500 K": 49, "700 K": 81}, "D3(BJ)_dispersion's_part_of_PBE0's_value_kJ_per_mol": -9.5}, "saddle_in_PBE0-D3(BJ)": {"imaginary_wavenumber_cm⁻¹": 250, "breaking": [{"bond": "F–H", "length_Å": 1.01, "order": 0.54}, {"bond": "Al–C", "length_Å": 2.069, "order": 0.57}], "forming": [{"bond": "C–H", "length_Å": 1.7, "order": 0.17}, {"bond": "Al–F", "length_Å": 2.051, "order": 0.24}], "moving_hydrogen's_intrinsic_charge_e": 0.44, "centre's_intrinsic_charge_e": 1.1, "atoms_Å": "Al 0.000 0.000 0.000; C -1.484 -0.485 2.471; C -1.378 -0.974 1.026; C -1.224 -2.493 0.983; H -2.298 -0.990 3.003; H -0.565 -0.687 3.029; H -1.668 0.590 2.536; H -2.327 -0.727 0.527; H -0.317 -2.815 1.503; H -2.066 -2.995 1.475; H -1.164 -2.880 -0.037; C 2.373 0.220 -1.689; C 1.444 -0.820 -1.066; C 2.251 -1.814 -0.228; H 1.846 0.922 -2.340; H 3.159 -0.253 -2.290; H 2.879 0.811 -0.919; H 0.968 -1.382 -1.881; H 3.059 -2.267 -0.815; H 1.634 -2.628 0.159; H 2.723 -1.324 0.629; C -1.209 1.308 -1.976; C -0.655 1.854 -0.646; C -1.782 2.502 0.156; H -1.754 2.086 -2.520; H -1.926 0.493 -1.813; H -0.426 0.931 -2.638; H 0.067 2.634 -0.928; H -2.544 1.767 0.428; H -2.284 3.288 -0.419; H -1.429 2.953 1.086; F 1.047 1.225 1.268; H 0.510 1.742 0.586"}}, "rates": {"method": "Transition-state theory for this one path, with no tunnelling or recrossing, for a free precursor molecule in 100 Pa of the co-reactant. It's capped where the step or its reverse would outrun the collisions of hard spheres 5 Å across. Where the two bind by over about 90 kJ/mol, most of the precursor can be held as their complex, and reacts more slowly than this. It's the forward rate alone, in the high-pressure limit, so a small molecule at a reactor's pressure can be far slower, and a surface far faster. The rates aren't checked against measurements, and an error of 10 kJ/mol changes one 8-fold at 300 °C. The methods share their entropies, whose error can be tenfold too, and isn't in the spread.", "200 °C": {"log10_of_the_rate_per_s": {"ωB97M-V": 5.0, "PBE0-D3(BJ)": 5.1, "r²SCAN-D4": 6.3, "ωB97M(2)": 4.4, "CCSD(T)": 4.2}, "spread_across_methods_in_powers_of_ten": 2.1, "in_ωB97M-V": {"set_by": "the saddle", "ΔH_kJ_per_mol": -31, "log10_of_the_prefactor_of_exp(−ΔH/RT)_per_s": 1.6}}, "300 °C": {"log10_of_the_rate_per_s": {"ωB97M-V": 4.5, "PBE0-D3(BJ)": 4.6, "r²SCAN-D4": 5.6, "ωB97M(2)": 4.0, "CCSD(T)": 3.9}, "spread_across_methods_in_powers_of_ten": 1.7, "in_ωB97M-V": {"set_by": "the saddle", "ΔH_kJ_per_mol": -31, "log10_of_the_prefactor_of_exp(−ΔH/RT)_per_s": 1.7}}, "400 °C": {"log10_of_the_rate_per_s": {"ωB97M-V": 4.2, "PBE0-D3(BJ)": 4.3, "r²SCAN-D4": 5.1, "ωB97M(2)": 3.7, "CCSD(T)": 3.6}, "spread_across_methods_in_powers_of_ten": 1.5, "in_ωB97M-V": {"set_by": "the saddle", "ΔH_kJ_per_mol": -31, "log10_of_the_prefactor_of_exp(−ΔH/RT)_per_s": 1.8}}}, "species": [{"species": "Al(iPr)3", "name": "triisopropylaluminium", "formula": "C9H21Al", "spin": "singlet", "starts_relaxed": {"by the learned potential": 32, "by DFT, until clearly higher": 2}, "in_PBE0-D3(BJ)": {"bonds_to_the_centre": [{"ligand": "iPr", "count": 3, "distances_Å": {"Al–C": 1.978}, "bond_order": 0.79, "relaxed_force_constant_N_per_m": 207, "ligand's_intrinsic_charge_e": -0.36}], "angles_degrees": {"C–Al–C": [119, 120]}, "centre's_charge_e": {"intrinsic": 1.09, "Bader": 2.26}, "dipole_moment_D": 0.14, "highest_filled_level_eV": -6.53, "orbital_gap_eV": 5.87, "zero_point_energy_kJ_per_mol": 730.2, "entropy_at_298_K_J_per_mol_K": 526, "strongest_harmonic_infrared_bands_[cm⁻¹,km/mol]": [[630, 157], [3006, 308], [3063, 106], [3071, 124], [3098, 123]], "atoms_Å": "Al 0.000 0.000 0.000; C -1.079 -0.621 2.599; C -1.261 -1.022 1.131; C -1.135 -2.534 0.968; H -1.787 -1.151 3.247; H -0.077 -0.868 2.965; H -1.232 0.449 2.762; H -2.278 -0.726 0.836; H -0.130 -2.882 1.227; H -1.835 -3.070 1.619; H -1.330 -2.859 -0.057; C 2.336 -0.175 -1.808; C 1.662 -0.866 -0.628; C 2.619 -0.947 0.567; H 1.714 -0.189 -2.707; H 3.289 -0.654 -2.066; H 2.558 0.873 -1.587; H 1.417 -1.895 -0.921; H 3.557 -1.447 0.297; H 2.191 -1.498 1.410; H 2.893 0.049 0.934; C -0.955 1.940 -1.857; C -0.362 1.893 -0.444; C -1.276 2.612 0.542; H -1.153 2.971 -2.174; H -1.912 1.410 -1.912; H -0.291 1.496 -2.605; H 0.599 2.422 -0.476; H -2.235 2.097 0.651; H -1.500 3.634 0.213; H -0.835 2.683 1.540"}}, {"species": "HF", "name": "hydrogen fluoride", "formula": "HF", "smiles": "F", "spin": "singlet"}, {"species": "Al(iPr)2F", "name": "fluorodiisopropylaluminium", "formula": "C6H14AlF", "spin": "singlet", "starts_relaxed": {"by the learned potential": 32, "by DFT, until clearly higher": 3}, "in_PBE0-D3(BJ)": {"bonds_to_the_centre": [{"ligand": "iPr", "count": 2, "distances_Å": {"Al–C": 1.963}, "bond_order": 0.78, "relaxed_force_constant_N_per_m": 216, "ligand's_intrinsic_charge_e": -0.35}, {"ligand": "F", "count": 1, "distances_Å": {"Al–F": 1.662}, "bond_order": 0.67, "relaxed_force_constant_N_per_m": 419, "ligand's_intrinsic_charge_e": -0.6}], "angles_degrees": {"C–Al–C": [126], "C–Al–F": [116, 117]}, "centre's_charge_e": {"intrinsic": 1.31, "Bader": 2.34}, "dipole_moment_D": 1.9, "highest_filled_level_eV": -6.84, "orbital_gap_eV": 6.22, "zero_point_energy_kJ_per_mol": 494.1, "entropy_at_298_K_J_per_mol_K": 456, "strongest_harmonic_infrared_bands_[cm⁻¹,km/mol]": [[631, 80], [816, 129], [3017, 185], [3077, 101], [3099, 54]], "atoms_Å": "Al 0.000 0.000 0.000; C 2.508 -0.634 -1.256; C 1.094 -0.168 -1.622; C 1.141 1.105 -2.463; H 3.116 -0.788 -2.155; H 2.510 -1.576 -0.701; H 3.032 0.109 -0.647; H 0.635 -0.965 -2.223; H 1.560 1.941 -1.899; H 1.765 0.967 -3.354; H 0.150 1.415 -2.802; C 0.016 -2.805 0.809; C -0.692 -1.480 1.088; C -0.714 -1.160 2.582; H -0.462 -3.632 1.345; H 0.020 -3.063 -0.253; H 1.059 -2.777 1.139; H -1.738 -1.589 0.761; H -1.196 -1.961 3.153; H 0.299 -1.053 2.982; H -1.246 -0.231 2.797; F -0.374 1.536 0.515"}}, {"species": "C3H8", "name": "propane", "formula": "C3H8", "smiles": "CCC", "spin": "singlet"}], "run_times": ["search over shapes, conformers and spins, with the learned potential OrbMol-v2, 4 runs (2 to 31 atoms): 10 to 135 s each on 4 vCPUs (AMD EPYC, Intel Xeon).", "PBE0-D3(BJ) relaxations and vibrations, in the DFT code (31 atoms): 191 s on 16 vCPUs (Intel Xeon).", "single points in four functionals, with PBE0's charges and bond orders, in the DFT code, 2 runs (31 to 33 atoms): 99 to 133 s each on 16 vCPUs (AMD EPYC).", "PBE0-D3(BJ) relaxations and vibrations, in the DFT code, 2 runs (2 to 11 atoms): 4 to 12 s each on 4 vCPUs (AMD EPYC).", "single points in four functionals, with PBE0's charges and bond orders, in the DFT code, 2 runs (2 to 11 atoms): 9 to 34 s each on 4 vCPUs (AMD EPYC).", "PBE0-D3(BJ) relaxations and vibrations, in the DFT code (22 atoms): 205 s on 8 vCPUs (AMD EPYC).", "single points in four functionals, with PBE0's charges and bond orders, in the DFT code (22 atoms): 95 s on 8 vCPUs (AMD EPYC).", "CCSD(T) in a triple-zeta basis, and MP2 in a quadruple-zeta one, in the DFT code, 2 runs (31 to 33 atoms): 32 to 51 s each on one H200.", "CCSD(T) in a triple-zeta basis, and MP2 in a quadruple-zeta one, in the DFT code (2 atoms): 3 s on 4 vCPUs (AMD EPYC).", "CCSD(T) in a triple-zeta basis, and MP2 in a quadruple-zeta one, in the DFT code (22 atoms): 303 s on 32 vCPUs (AMD EPYC).", "CCSD(T) in a triple-zeta basis, and MP2 in a quadruple-zeta one, in the DFT code (11 atoms): 12 s on 8 vCPUs (AMD EPYC).", "search for the saddle point, with the learned potential OrbMol-v2 (33 atoms): 464 s on 4 vCPUs (Intel Xeon).", "PBE0-D3(BJ) saddle search and vibrations, in the DFT code (33 atoms): 151 s on 16 vCPUs (AMD EPYC)."]}